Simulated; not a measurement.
{"material": "amorphous Si₆₁B₂₆Zr₁₃ oxide", "family": "silicate glasses and oxynitrides", "design": {"base": "Si", "second": "Zr", "second_percent": 13, "third": "B", "third_percent": 26, "fourth": null, "fourth_percent": 0, "nitrogen": 0}, "nominal_atomic_percent": {"B": 9.06, "O": 65.16, "Si": 21.25, "Zr": 4.53}, "method": "One cell of this glass, which learned potentials quenched from the melt and DFT then relaxed. One cell's values scatter about the glass's. Springs kept the hot anions from pairing. So fast a quench leaves more disorder than a real glass has, and the composition may really crystallise or unmix. VASP then calculated the cells in r²SCAN+rVV10 at one k-point, without spin. A cell counts as relaxed if no force is over 0.15 eV/Å. A learned potential proposes how the ions follow a strain or a field, and directions in which it slides are pinned. That can leave one cell's modulus a fifth too high. The moduli are Voigt's averages, an upper bound. Neighbours are counted within 1.32 times the cation's usual distance to its three nearest anions, and their means are over the cations. The mean bond length averages each kind of bond's median. The formation energy is from the elements' crystals and molecules, whose runs had their own cutoff and k-meshes, with no correction. The electrons' responses are plain r²SCAN's. The spectrum is of independent electrons on a finer mesh, with the empty bands raised by HSE06's shift. Tauc's line is fitted where α is 30,000 to 200,000 per cm, and no gap is given where it ends well below the cells' lowest transitions. The index is at 633 nm, from ε∞ in a finite field, with that spectrum's dispersion.", "check_against_measurements": {"summary": "Against measurements on dense films and bulk glasses of oxides and oxynitrides, this method's mean error, and its root-mean-square error in a change, were: density 1% low and 5% (45 cases); Young's modulus 18% low and 21% (29 cases); index 1% high and 3% (34 cases); dielectric constant κ 3% low and 37% (76 cases); Tauc gap 13% low and 23% (31 cases, and 1 with no value). Over amorphous materials of all sorts, they were 1% high and 2% for 50 bond lengths, and 1% high and 13% for 53 coordination numbers. No formation energy or thermal conductivity was compared.", "properties": {"density": {"bar": "met", "least_change_taken_as_resolved": "12%"}, "Young's modulus": {"bar": "missed, with an error in a change of 21% (23% among films), against a bar of 11% and 64% for predicting no change", "least_change_taken_as_resolved": "26%"}, "refractive index": {"bar": "missed, with an error in a change of 4.1% among films, against a bar of 3.5% and 19% for predicting no change", "least_change_taken_as_resolved": "7%"}, "dielectric constant κ": {"bar": "missed, with an error in a change of 37% (45% among films), against a bar of 15% and 90% for predicting no change", "least_change_taken_as_resolved": "57%"}, "Tauc gap": {"bar": "missed, with an error in a change of 23%, against a bar of 9% and 39% for predicting no change", "least_change_taken_as_resolved": "26%"}, "mean bond length": {"bar": "missed, with an error in a change of 2.7% among films, against a bar of 2% and 22% for predicting no change", "least_change_taken_as_resolved": "4%"}, "mean coordination number": {"bar": "missed, with an error in a change of 13% (15% among films), against a bar of 10% and 69% for predicting no change", "least_change_taken_as_resolved": "17%"}}}, "atoms_in_the_cell": {"B": 10, "O": 65, "Si": 21, "Zr": 4}, "density_g_per_cm3": 2.371, "youngs_modulus_gpa": 45.961, "mean_coordination": 3.771, "mean_bond_length_angstrom": 1.614, "formation_energy_ev_per_atom": -2.898, "bulk_modulus_gpa": 33.894, "shear_modulus_gpa": 18.038, "failures": [], "structure_from_the_learned_potential": {"cubic_cell_side_angstrom": 11.362, "positions_angstrom": {"B": [[2.275, 2.396, 1.802], [0.46, 7.893, 5.066], [0.55, 5.648, 0.717], [1.347, 0.888, 6.523], [0.544, 10.477, 5.151], [10.721, 7.886, 0.352], [4.016, 10.15, 7.394], [7.171, 9.764, 6.436], [3.261, 9.216, 2.788], [1.801, 11.252, 1.913]], "O": [[7.848, 4.751, 6.887], [6.347, 9.525, 5.347], [4.601, 1.819, 6.954], [0.207, 4.41, 0.283], [3.789, 1.906, 9.634], [2.631, 2.651, 0.514], [7.596, 1.054, 11.285], [10.816, 7.407, 4.258], [4.2, 10.694, 6.171], [3.689, 8.851, 7.552], [10.694, 10.965, 10.371], [2.252, 1.101, 2.261], [10.929, 6.596, 0.673], [3.647, 4.134, 7.284], [9.739, 2.273, 7.905], [3.058, 8.589, 10.113], [8.622, 7.143, 5.797], [0.594, 0.505, 7.551], [10.631, 4.951, 6.283], [3.728, 3.279, 4.804], [3.476, 6.444, 8.517], [0.514, 10.968, 1.565], [0.935, 9.176, 4.993], [4.954, 9.085, 0.905], [6.737, 9.49, 7.702], [1.031, 7.048, 5.958], [10.617, 10.89, 5.011], [8.923, 4.159, 0.721], [8.437, 6.637, 3.256], [1.796, 5.911, 1.195], [5.396, 0.207, 11.243], [6.488, 5.916, 4.89], [6.157, 1.391, 8.993], [9.808, 4.763, 9.615], [5.611, 0.319, 4.119], [10.181, 2.379, 10.685], [8.415, 10.276, 6.299], [0.373, 8.767, 0.145], [1.487, 0.07, 5.403], [7.991, 7.807, 9.4], [7.414, 9.767, 10.995], [7.011, 2.075, 2.676], [1.34, 5.16, 7.701], [6.542, 4.99, 2.413], [1.557, 4.676, 5.003], [2.811, 10.224, 1.873], [4.157, 10.987, 8.521], [9.416, 8.286, 0.254], [2.058, 3.367, 2.722], [2.054, 2.088, 6.529], [5.4, 8.043, 9.383], [1.916, 10.905, 10.867], [5.969, 7.51, 2.809], [6.521, 6.908, 7.334], [4.069, 9.54, 3.822], [2.794, 7.963, 2.591], [5.945, 3.038, 11.223], [1.224, 2.251, 9.596], [2.795, 4.326, 9.814], [6.897, 7.31, 0.387], [8.909, 9.122, 3.999], [6.983, 10.863, 2.045], [3.385, 5.498, 3.27], [4.342, 6.547, 1.004], [8.312, 0.346, 4.115]], "Si": [[6.202, 1.608, 10.587], [9.084, 10.497, 4.827], [2.806, 5.002, 8.35], [2.685, 4.203, 3.95], [2.541, 2.79, 10.267], [3.06, 6.461, 2.004], [6.923, 11.013, 0.466], [6.97, 0.601, 3.269], [4.635, 1.222, 8.435], [5.546, 7.622, 1.24], [6.709, 8.045, 8.436], [0.777, 5.448, 6.197], [0.431, 10.394, 11.362], [10.12, 3.935, 10.993], [5.032, 10.344, 4.83], [3.47, 2.826, 6.342], [7.969, 8.239, 10.965], [3.851, 7.929, 8.89], [6.845, 6.253, 3.35], [7.388, 6.124, 6.218], [9.21, 7.564, 4.327]], "Zr": [[9.534, 4.159, 7.744], [10.935, 1.25, 9.183], [3.701, 10.151, 11.084], [7.219, 3.523, 1.361]]}}, "structure_relaxed_by_dft": {"cubic_cell_side_angstrom": 11.377, "positions_angstrom": {"B": [[2.334, 2.388, 1.808], [0.473, 7.924, 5.066], [0.569, 5.623, 0.698], [1.377, 0.906, 6.52], [0.523, 10.512, 5.165], [10.748, 7.886, 0.325], [3.995, 10.165, 7.416], [7.126, 9.774, 6.451], [3.252, 9.204, 2.788], [1.806, 11.253, 1.91]], "O": [[7.882, 4.79, 6.909], [6.305, 9.528, 5.361], [4.626, 1.818, 6.989], [0.208, 4.38, 0.277], [3.798, 1.902, 9.659], [2.685, 2.677, 0.524], [7.609, 1.043, 11.334], [10.819, 7.449, 4.281], [4.162, 10.707, 6.186], [3.653, 8.87, 7.585], [10.693, 10.983, 10.394], [2.295, 1.08, 2.219], [10.982, 6.588, 0.601], [3.669, 4.146, 7.301], [9.828, 2.306, 7.863], [3.041, 8.602, 10.154], [8.619, 7.185, 5.808], [0.663, 0.5, 7.575], [10.664, 5.002, 6.223], [3.794, 3.29, 4.824], [3.438, 6.459, 8.535], [0.51, 10.994, 1.575], [0.936, 9.214, 5.009], [4.966, 9.097, 0.903], [6.685, 9.513, 7.721], [1.078, 7.06, 5.923], [10.596, 10.896, 5.074], [8.926, 4.166, 0.69], [8.447, 6.663, 3.263], [1.805, 5.875, 1.217], [5.404, 0.208, 11.291], [6.504, 5.933, 4.896], [6.176, 1.364, 9.032], [9.857, 4.782, 9.603], [5.581, 0.317, 4.14], [10.155, 2.372, 10.655], [8.377, 10.276, 6.313], [0.371, 8.795, 0.159], [1.46, 0.113, 5.378], [7.977, 7.843, 9.402], [7.429, 9.778, 11.04], [6.979, 2.077, 2.679], [1.34, 5.143, 7.681], [6.557, 5.005, 2.41], [1.609, 4.678, 4.994], [2.789, 10.197, 1.865], [4.169, 10.996, 8.548], [9.436, 8.269, 0.229], [2.117, 3.332, 2.754], [2.089, 2.105, 6.527], [5.375, 8.048, 9.4], [1.907, 10.931, 10.89], [5.971, 7.52, 2.804], [6.51, 6.937, 7.335], [4.038, 9.551, 3.827], [2.815, 7.941, 2.577], [5.958, 3.042, 11.234], [1.224, 2.238, 9.653], [2.783, 4.323, 9.816], [6.909, 7.314, 0.381], [8.896, 9.155, 4.002], [6.972, 10.871, 2.082], [3.443, 5.484, 3.256], [4.357, 6.546, 0.979], [8.289, 0.362, 4.147]], "Si": [[6.22, 1.596, 10.625], [9.063, 10.521, 4.853], [2.802, 5.004, 8.357], [2.748, 4.198, 3.956], [2.551, 2.788, 10.295], [3.084, 6.441, 1.991], [6.927, 11.015, 0.503], [6.943, 0.605, 3.296], [4.651, 1.214, 8.469], [5.555, 7.629, 1.229], [6.683, 8.066, 8.452], [0.812, 5.463, 6.165], [0.418, 10.419, 0.01], [10.132, 3.931, 10.979], [4.993, 10.35, 4.844], [3.515, 2.834, 6.359], [7.981, 8.248, 10.976], [3.821, 7.94, 8.918], [6.856, 6.27, 3.352], [7.396, 6.156, 6.232], [9.212, 7.599, 4.336]], "Zr": [[9.601, 4.197, 7.715], [10.962, 1.242, 9.18], [3.693, 10.167, 11.114], [7.225, 3.528, 1.362]]}}, "run_times": ["melt and quench on the learned potential PET-MAD-S 1.6 (with VASP's single points, to correct its pressure), 6 runs (98 to 103 atoms): 5,647 to 9,747 s each on 4 vCPUs (AMD EPYC).", "r²SCAN+rVV10 relaxation in VASP, 6 runs (98 to 103 atoms): 274 to 581 s each on 16 vCPUs (AMD EPYC, Intel Xeon).", "r²SCAN response to a field in VASP, 4 runs (98 to 103 atoms): 1,248 to 1,847 s each on 16 vCPUs (AMD EPYC, Intel Xeon).", "r²SCAN response to a field in VASP (again, by damped steps, as the Born charges had missed their sum rule) (103 atoms): 1,932 s on 16 vCPUs (AMD EPYC).", "r²SCAN+rVV10 force constants in VASP, 4 runs (98 to 103 atoms): 442 to 914 s each on 16 vCPUs (AMD EPYC, Intel Xeon).", "r²SCAN+rVV10 elastic constants in VASP, 6 runs (98 to 103 atoms): 762 to 1,129 s each on 16 vCPUs (AMD EPYC, Intel Xeon).", "HSE06 levels in VASP, 4 runs (98 to 103 atoms): 170 to 363 s each on 16 vCPUs (AMD EPYC, Intel Xeon).", "r²SCAN optical spectrum in VASP, 4 runs (98 to 103 atoms): 563 to 616 s each on 16 vCPUs (AMD EPYC, Intel Xeon)."]}